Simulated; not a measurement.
{"formula": "Zr3NiPd3As4", "space_group": "Pm", "property": "electric field gradients and quadrupole couplings", "method": {"name": "r²SCAN", "program": "our DFT code", "known_error": "In our tests on 74 crystals, 83 quadrupole couplings of various elements lay typically 10% from the measured ones, and within 25% four times in five, though small ones can be far off."}, "notes": ["The gradients are for atoms at rest. Vzz is the tensor's principal value of largest size. A coupling is the size of eQVzz/h, for the isotope's tabulated quadrupole moment Q (Stone, IAEA, INDC(NDS)-0833, 2021). A site's number counts its element's sites in the structure's order.", "The gradient at Ni is less sure than the known error says. In our repeats of gradients over 0.3 × 10²¹ V/m² that passed our other checks, our DFT code's and VASP's sizes differed by over a quarter at 17 of 48 sites of Ni and 12 of 44 of Ir, against 4% of all others."], "caution": "Some of these results are doubtful; see the notes after them.", "values": {"sites": {"Zr1": {"Vzz_1e21_V_per_m2": -1.8, "asymmetry": 0.42, "isotope": "91Zr", "quadrupole_coupling_size_MHz": 7.67, "highest_NQR_line_MHz": 2.23}, "Zr2": {"Vzz_1e21_V_per_m2": -2.51, "asymmetry": 0.28, "isotope": "91Zr", "quadrupole_coupling_size_MHz": 10.7, "highest_NQR_line_MHz": 3.15}, "Zr3": {"Vzz_1e21_V_per_m2": -5.18, "asymmetry": 0.98, "isotope": "91Zr", "quadrupole_coupling_size_MHz": 22.0, "highest_NQR_line_MHz": 5.85}, "Ni": {"Vzz_1e21_V_per_m2": 1.21, "asymmetry": 0.01, "isotope": "61Ni", "quadrupole_coupling_size_MHz": 4.75, "highest_NQR_line_MHz": 2.37}, "Pd1": {"Vzz_1e21_V_per_m2": null}, "Pd2": {"Vzz_1e21_V_per_m2": null}, "Pd3": {"Vzz_1e21_V_per_m2": null}, "As1": {"Vzz_1e21_V_per_m2": 2.67, "asymmetry": 0.54, "Vzz_axis": "at 63° to its shortest bond (to Ni)", "isotope": "75As", "quadrupole_coupling_size_MHz": 20.1, "highest_NQR_line_MHz": 10.5}, "As2": {"Vzz_1e21_V_per_m2": -15.0, "asymmetry": 0.87, "Vzz_axis": "towards a neighbouring Zr", "isotope": "75As", "quadrupole_coupling_size_MHz": 113, "highest_NQR_line_MHz": 63.0}, "As3": {"Vzz_1e21_V_per_m2": 12.7, "asymmetry": 0.19, "Vzz_axis": "towards a neighbouring Ni", "isotope": "75As", "quadrupole_coupling_size_MHz": 95.5, "highest_NQR_line_MHz": 48.0}, "As4": {"Vzz_1e21_V_per_m2": 6.64, "asymmetry": 0.25, "Vzz_axis": "at 52° to its shortest bond (to Pd)", "isotope": "75As", "quadrupole_coupling_size_MHz": 49.9, "highest_NQR_line_MHz": 25.2}}}, "structure": {"cell": {"a": 6.588, "b": 3.884, "c": 7.646, "beta": 91.48}, "sites": [["Zr", "1a", 0, 0, 0], ["Zr", "1a", 0.4954, 0, 0.1277], ["Zr", "1b", 0.5628, 0.5, 0.5016], ["Ni", "1b", 0.1847, 0.5, 0.2557], ["Pd", "1a", 0.3935, 0, 0.7464], ["Pd", "1a", 0.889, 0, 0.381], ["Pd", "1b", 0.6706, 0.5, 0.8738], ["As", "1a", 0.2742, 0, 0.4258], ["As", "1a", 0.8049, 0, 0.6926], ["As", "1b", 0.2725, 0.5, 0.9448], ["As", "1b", 0.7936, 0.5, 0.1914]], "relaxed_in": "r²SCAN", "starting_structure": "a calculated one from the Open Quantum Materials Database"}, "ground_state": {"method": "r²SCAN", "program": "our DFT code", "energy_above_hull_meV_per_atom": 22, "magnetic_order": "none"}, "notes_on_the_results": {"notes": ["In 10²¹ V/m², Vzz comes out as −3.92 (asymmetry 0.22) at Pd1, −4.27 (asymmetry 0.34) at Pd2 and +3.81 (asymmetry 0.07) at Pd3. That isn't given as a value, since it's what is left of large parts that cancel, on which our codes have disagreed.", "By Löwdin's projections, As2's p orbital along the axis of Vzz holds 1.35 electrons, and the two across it 1.20 each on average; As3's p orbital along the axis of Vzz holds 1.22 electrons, and the two across it 1.31 each on average; As4's p orbital along the axis of Vzz holds 1.27 electrons, and the two across it 1.31 each on average. These counts move charge from anions to cations, so they compare only between sites with like neighbours, and to about 0.03 electron. In our tests an imbalance of under 0.2 electron followed the gradient poorly.", "At Zr1, Zr2, Zr3 and Ni, a coarser mesh of k-points may change the gradient by up to a quarter, or by 0.04 × 10²¹ V/m² where it is small.", "Where the asymmetry is near 1, Vzz's sign and axis say little."]}, "run_times": {"this_property": ["Our DFT code, r²SCAN single point with electric field gradients, 2 runs (11 atoms): 24 s (450 k-points) and 53 s (924 k-points) on 16 vCPUs (AMD EPYC).", "Our DFT code, r²SCAN single point (11 atoms, 450 k-points): 47 s on 16 vCPUs (AMD EPYC).", "Together these used 33 vCPU-minutes."]}}